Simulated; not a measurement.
{"formula": "SiO2", "space_group": "C2/c", "property": "quasiparticle band gap", "method": {"name": "G₀W₀ from r²SCAN, without phonons or spin–orbit coupling", "program": "dft", "known_error": "In our tests on 11 crystals to which it gave over 7 eV, G₀W₀ from r²SCAN missed the measured band gap by 0.45 eV on average and by up to 0.9, and was too wide in all five oxides and too narrow in three of four fluorides."}, "notes": ["Those differ slightly, which adds to the error of any difference between the runs, and can by itself fail a check.", "Excitons absorb light below this gap: by some tens of meV in a covalent semiconductor, by up to several tenths of an eV in an oxide, and by 1 to 4 eV where molecular ions or separate groups, such as NO₂⁻ or VO₄³⁻, hold them.", "The DFT code gives the quasiparticle levels, and our own scripts extrapolate them in plane waves and k-points and interpolate them onto a denser mesh of k-points.", "Coordinates of k are in the reciprocal axes of the conventional cell.", "The remaining notes are on the crystal's structure and ground state.", "The measured crystal that matches it was made under high pressure, and may be only metastable at normal pressure.", "A real form can lie above another if it is made at high pressure or temperature. DFT can also misrank two forms, as r²SCAN puts rutile above anatase, and hcp Co above bcc."], "caution": "The crystal's structure or ground state is in some doubt; see the notes after the results.", "values": {"band_gap_eV": 9.54, "gap_type": "indirect", "valence_top_at": "zone-boundary point k = (0, 1, 0)", "conduction_bottom_at": "Γ", "least_direct_gap_eV": 9.75, "least_direct_gap_at": "Γ", "numerical_error_eV": 0.09, "quasiparticle_weight_at_valence_top": 0.82, "quasiparticle_weight_at_conduction_bottom": 0.87, "gap_between_the_same_states_in_r²SCAN_eV": 6.53, "gap_between_the_same_states_with_bare_exchange_eV": 16.5}, "measured": ["Measured on SiO2 (phase not stated): band gap 8.95 eV.", "Measured on SiO2 (P42/mnm): optical gap 8.75 eV (single crystal, 290 K, optical absorption threshold).", "Measured on SiO2 (P3221): optical gap 8.5 eV (the onset of absorption, not the exciton's peak, at 80 K, by optical absorption, on a single crystal)."], "structure": {"cell": {"a": 7.148, "b": 12.396, "c": 7.134, "beta": 119.56}, "sites": [["Si", "8f", 0.1822, 0.1415, 0.0725], ["Si", "8f", 0.216, 0.4081, 0.4588], ["O", "4c", 0.25, 0.25, 0], ["O", "4e", 0, 0.3659, 0.25], ["O", "8f", 0.0759, 0.1261, 0.5606], ["O", "8f", 0.209, 0.4617, 0.977], ["O", "8f", 0.2343, 0.3536, 0.6721]], "relaxed_in": "r²SCAN", "starting_structure": "a measured one from the Crystallography Open Database"}, "ground_state": {"method": "r²SCAN", "program": "dft", "energy_above_hull_meV_per_atom": 14, "band_gap_eV": 6.53, "magnetic_order": "none"}, "notes_on_the_results": {"notes": ["On 24 k-points, with the screening and the empty bands cut off at 100 eV, G₀W₀'s gap is an unconverged 8.91 eV. Extrapolating the mesh, from 8 and 24 points, changes that by −0.01 eV. Extrapolating the basis, by runs with harder PAW files and cutoffs of up to 260 eV on a coarser mesh, and by a remainder that is fitted to higher cutoffs in small cells, changes it by +0.64 eV. The numerical error is about ±0.09 eV, mostly from the basis.", "Leaving out phonons usually makes so wide a gap wider than the real one, but G₀W₀ itself can fall short here, and the two errors then partly cancel: against measured gaps with the phonons' narrowing removed, G₀W₀ from r²SCAN was 0.3 eV too narrow in MgO and 0.9 in LiF.", "The remaining notes are on the crystal's structure and ground state.", "The crystal lies 14 meV per atom above another structure of this formula, a measured one (COD 9005017) in space group P3_221."]}, "run_times": {"this_property": ["G₀W₀@r²SCAN quasiparticle energies with their ground state, 2 runs (24 atoms, 688 bands, 100 eV screening cutoff): 9 s (3 k-points) and 22 s (2×2×2 k-mesh) on 4 vCPUs (Intel Xeon).", "G₀W₀@r²SCAN quasiparticle energies with their ground state (24 atoms, 24 k-points, 688 bands, 100 eV screening cutoff): 15 s on 16 vCPUs (AMD EPYC).", "G₀W₀@r²SCAN quasiparticle energies with their ground state, 2 runs (24 atoms, 3 k-points): 86 s (736 bands, 105 eV screening cutoff) and 4.0 min (1,387 bands, 165 eV screening cutoff) on 4 vCPUs (Intel Xeon).", "G₀W₀@r²SCAN quasiparticle energies with their ground state (24 atoms, 3 k-points, 2,681 bands, 260 eV screening cutoff): 6.5 min on 16 vCPUs (Intel Xeon).", "r²SCAN single point with band energies (24 atoms, 40 k-points, bands at 6 k-points): 17 s on 4 vCPUs (Intel Xeon Platinum 8488C).", "Together these used 2.2 vCPU-hours."]}}